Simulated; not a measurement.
{"formula": "LiNiO2", "space_group": "C2/m", "property": "band gap and magnetic moments under pressure", "method": {"name": "r²SCAN+U (U = 2.4 eV on Ni), from cells of slightly less and more volume with the shape and atoms relaxed, at 0 K", "program": "dft", "known_error": "In our tests of r²SCAN on nine mostly stiff crystals without moments, the gap's dE/d ln V was on average 1.0 eV from the measured one and its dE/dP 7 meV per GPa, though a soft crystal's error per GPa can be many times that, and those tests say nothing of a magnet's slopes."}, "notes": ["The remaining notes are on the crystal's structure and ground state.", "In our tests on oxides, the gap in r²SCAN with a U missed measured ones by 0.5 eV on average, and was about as often too wide as too narrow.", "r²SCAN+U can choose the wrong magnetic order, or give one to a crystal that really has none.", "With a U, an order of the d orbitals can distort a crystal far more than it really does."], "caution": "Some of these results are doubtful; see the notes after them.", "structure": {"cell": {"a": 5.126, "b": 2.774, "c": 5.091, "beta": 112.36}, "sites": [["Li", "2a", 0, 0, 0], ["Ni", "2d", 0, 0.5, 0.5], ["O", "4i", 0.2259, 0, 0.7264]], "relaxed_in": "r²SCAN+U (U = 2.4 eV on Ni)", "starting_structure": "a calculated one from the Materials Project"}, "values": {"gap_slope_with_pressure_meV_per_GPa": -2.2, "gap_slope_with_log_volume_eV": 0.29, "least_direct_gap_slope_with_log_volume_eV": -0.62, "log_moment_slope_with_log_volume": 0.62, "hydrostatic_bulk_modulus_GPa": 132}, "ground_state": {"method": "r²SCAN+U", "program": "dft", "energy_above_hull_meV_per_atom": 6, "band_gap_eV": 0.58, "magnetic_order": "antiferromagnetic"}, "notes_on_the_results": {"notes": ["With 2% less and more volume (steps of 0.02 in ln V), and the shape and atoms relaxed, in the same magnetic order, the pressure changes by +2.76 and −2.52 GPa, which is a bulk modulus of 132 GPa. Each 1% of volume changes a by 0.34%, b by 0.20% and c by 0.48%, and the angles too.", "The r²SCAN+U gap changes by −6 meV when squeezed and by +5 meV when stretched, so dE/d ln V is 0.29 eV and dE/dP is −2.2 meV per GPa.", "The least direct gap changes by +12 meV when squeezed and by −13 meV when stretched, so its dE/d ln V is −0.62 eV and its dE/dP is 4.7 meV per GPa.", "The integral of the spin density's size, which is 0.35 μB per atom, changes by −1.22% when squeezed and by +1.27% when stretched, so d ln m/d ln V is 0.62.", "A slope of under 1 eV in the volume is within the method's error, so even its sign is unsure.", "The remaining notes are on the crystal's structure and ground state.", "The crystal's relaxation began in space group R-3m with 4 atoms in the primitive cell, and didn't keep that symmetry."]}, "run_times": {"this_property": ["r²SCAN+U relaxation in a fixed cell, 7 runs (8 atoms, 588 k-points, spin-polarised): from 11 s (1 step) to 25 s (4 steps) on 16 vCPUs (AMD EPYC), summing to 2.1 min.", "r²SCAN+U single point with band energies, 3 runs (8 atoms, 588 k-points, spin-polarised): from 9 s to 14 s (both of those: bands at 123 k-points) on 16 vCPUs (AMD EPYC), summing to 36 s.", "Together these used 43 vCPU-minutes."]}}